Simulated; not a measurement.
{"property": "core-level binding energies and their shifts (XPS)", "surface": "bare CoSi₂(111), ending in a Si–Co–Si trilayer", "species": "pyridine (pyridine), adsorbed whole. Its N is bonded to 1 Si of the surface.", "structure_from": "r²SCAN+rVV10 in our DFT code relaxed it, after a search with a learned potential. It's the lowest structure found in which the adsorbate stays whole, and its reactions, which may lead lower, weren't searched for. In that functional it lies at -1.43 eV from the clean slab and the free adsorbate.", "series": ["Core levels after adsorption of aromatic rings on bare CoSi₂(111), ending in a Si–Co–Si trilayer, changing the ring", "Core levels after adsorption of pyridine on bare silicides and aluminides, changing the compound"], "slab": "The slab was cut from the bulk crystal, with 3 Si–Co–Si trilayers. The lowest is held at the bulk's places. Here its cell has 54 Si, 27 Co, 5 C, N and 5 H in all, on 1.10 nm², which makes 0.91 of the added species per nm².", "definition": "A binding energy is the energy that takes one electron out of that atom's core shell, with the other electrons relaxed and the nuclei held, as in the main line of an X-ray photoelectron spectrum (XPS). It counts from the Fermi level. For a shift from a gas, the clean face's work function is added. A shift is this line less the other, so that a positive one is a higher binding energy. Its initial-state part is the change in the depth of the shell's Kohn–Sham level without a hole, and its final-state part is the rest, which is negative where the hole is better screened. Satellites, multiplets and vibrations are left out.", "method": "Plane-wave PAW DFT in VASP 6.6.1, in r²SCAN, RPBE and PBEsol, all on that one structure, with a cutoff of 450 eV, real-space projectors, Gaussian smearing of 0.15 eV, a shifted 3×3 mesh, and the Coulomb kernel cut off across the vacuum. The PAW files are Si_GW, Co, C, N_GW and H. Each energy is the difference of two self-consistent total energies, with and without the hole (ΔSCF). The hole is spherical and has no spin, and the rest of the core is frozen. The runs have no spin. The electron goes to the Fermi level. Our own classical correction, for a charge and its mirror image with the calculated dipole, takes out the repulsion of the hole's periodic images. Charges are Bader's, from critic2, and count the hole's own. They're only a rough guide to a shift, since a hole makes its atom's basin swell, and the border between two atoms of one element moves easily. So a species' gain of Bader electrons overstates what the hole draws from the slab, most of all where its atom is bonded to the surface. A bond here is a distance within about 0.4 Å of the sum of two covalent radii.", "scale": "The calculation gives only differences, so each functional is made to match one measured line of each element, which no shift depends on: N 1s at 405.52 eV in NH3 gas (as given by Jana and Herbert, 2023); C 1s at 290.84 eV in CH4 gas (as given by Wang and Chong, 2025); Si 2p3/2 at 107.1 eV in SiH4 gas (our estimate from the 107.3 eV that Ozaki et al., 2016 give for Si 2p, which we take for the doublet's centre); Co 2p3/2 at 778.06 eV from the Fermi level in CoTe₂ (as given by Shelke et al., 2025).", "known_errors": "Our lab check was on faces of metals, clean and with atoms or small molecules. r²SCAN missed 19 measured shifts of the substrate's own top atoms by 0.07 eV on average, or 20% of their mean size (RPBE by 0.06 eV and PBEsol by 0.06 eV), and by 0.1 at most, and had the right sign in 15 of the 15 of 0.2 eV or more. It missed 34 binding energies by 0.20 eV on average, or 0.05% (RPBE by 0.26 eV and PBEsol by 0.27 eV), and by 0.7 at most. In a change of those from one species or surface to another it missed by 0.29 eV, or 23% of the changes' mean size. That met our own marks. It had no case like this one, with such a species on this sort of substrate, so these values' errors may be larger. The scale of Co is set in a metallic crystal, and carries over to other materials less well. On such scales r²SCAN's binding energies of gases were off from measurements by -0.1 to +0.1 eV for Sn, -1.2 to -0.3 eV for Ti, -1.1 to -0.3 eV for Cr, +0.3 to +0.4 eV for Fe and +0.2 to +0.9 eV for Co (at most 0.3%), and no other element was tested. A distance between such a line and another element's has that error too, and shifts between like compounds should be surer. On the molecules by which we chose the PAW files, r²SCAN's shifts differed on average from those of all-electron PySCF, whose whole core relaxes, by 0.04 eV for N (1%; 8 molecules; 0.02 eV in the final-state part alone), 0.05 eV for C (1%; 10 molecules; 0.03 eV in the final-state part alone), 0.18 eV for Si (7%; 6 molecules; 0.11 eV in the final-state part alone) and 0.04 eV for Co (5%; 2 molecules; 0.17 eV in the final-state part alone). In tests on Al, Cu or Ru, a line moved by 0.02 eV on average and 0.07 at most with the holes twice as far apart, at the same coverage (6 holes, in PBEsol); by 0.01 eV on average and 0.02 at most with a finer k-mesh (6 holes, in PBEsol); by 0.04 eV on average and 0.14 at most with a cutoff of 600 eV and exact projectors (6 holes, in r²SCAN). At the top of a tall species the holes' distance moved one by 0.11 eV. No thicker slab of a metal was tested. No shift of a surface species from a free molecule was checked against measurements, and such a one also has the error of the face's vacuum level. The lines are for this coverage, and include the field of the species in the other cells. In three PBEsol tests outside metals, a quarter of the coverage moved a line by 0.14 to 0.37 eV, or 14 to 27% of the species' change to the vacuum level. A line also depends on its structure: bonds 0.02 Å shorter moved one molecule's Hf 4f by 0.22 eV.", "substrate": {"about": "Its own lines are of a hole in a supercell of 81 atoms of the bulk crystal, at the slab's calculated lattice. The scales' crystals have lattices of their own, so even a pure metal's line can differ a little from the one that sets its scale.", "binding_energy_eV": {"Co 2p3/2": {"r²SCAN": 778.54, "RPBE": 778.61, "PBEsol": 778.59}, "Si 2p3/2": {"r²SCAN": 99.39, "RPBE": 99.5, "PBEsol": 99.58}}, "clean_face's_work_function_eV": {"r²SCAN": 5.29, "RPBE": 5.06, "PBEsol": 5.2}, "work_function_with_the_species_in_r²SCAN_eV": 3.56}, "lines": [{"line": "N 1s", "atom": "N1", "which_is": "N in pyridine, bonded to 2 C, and to Si of the surface", "atoms_like_it_with_itself": 1, "bond_lengths_ang": {"C": [1.35, 1.35], "surface Si": [1.92]}, "height_over_the_clean_face's_outermost_heavy_atom_ang": 1.9, "binding_energy_eV": {"r²SCAN": 399.75, "RPBE": 399.64, "PBEsol": 399.78}, "shifts": [{"from": "free pyridine's N bonded to 2 C", "eV": {"r²SCAN": 0.46, "RPBE": 0.21, "PBEsol": 0.3}, "initial-state_part_in_r²SCAN_eV": 3.75, "final-state_part_in_r²SCAN_eV": -3.29}], "in_r²SCAN": {"bader_charge_without_and_with_the_hole_e": [-1.52, -1.36], "species'_gain_of_bader_electrons_with_the_hole": 0.87, "correction_for_the_hole's_images_already_included_eV": 0.0}}, {"line": "C 1s", "atom": "C2", "which_is": "C in pyridine, bonded to H, N and C", "atoms_like_it_with_itself": 2, "bond_lengths_ang": {"H": [1.08], "N": [1.35], "C": [1.38]}, "height_over_the_clean_face's_outermost_heavy_atom_ang": 2.6, "binding_energy_eV": {"r²SCAN": 285.18, "RPBE": 285.06, "PBEsol": 285.17}, "shifts": [{"from": "free pyridine's C bonded to H, N and C", "eV": {"r²SCAN": -0.87, "RPBE": -1.09, "PBEsol": -1.02}, "initial-state_part_in_r²SCAN_eV": 2.37, "final-state_part_in_r²SCAN_eV": -3.24}], "in_r²SCAN": {"bader_charge_without_and_with_the_hole_e": [0.46, -0.76], "species'_gain_of_bader_electrons_with_the_hole": 0.93, "correction_for_the_hole's_images_already_included_eV": 0.0}}, {"line": "C 1s", "atom": "C3", "which_is": "C in pyridine, bonded to H and 2 C", "atoms_like_it_with_itself": 3, "bond_lengths_ang": {"H": [1.08], "C": [1.38, 1.39]}, "height_over_the_clean_face's_outermost_heavy_atom_ang": 4.0, "binding_energy_eV": {"r²SCAN": 285.01, "RPBE": 284.92, "PBEsol": 285.0}, "shifts": [{"from": "free pyridine's C bonded to H and 2 C (the one at 290.70 eV in r²SCAN, 1.39 and 1.39 Å from its heavy neighbours)", "eV": {"r²SCAN": -0.4, "RPBE": -0.64, "PBEsol": -0.61}, "initial-state_part_in_r²SCAN_eV": 2.16, "final-state_part_in_r²SCAN_eV": -2.56}], "in_r²SCAN": {"bader_charge_without_and_with_the_hole_e": [-0.04, -1.27], "species'_gain_of_bader_electrons_with_the_hole": 0.87, "range_of_the_like_atoms'_initial-state_shifts_from_this_one_eV": [-0.03, 0.3], "correction_for_the_hole's_images_already_included_eV": -0.02}}, {"line": "Si 2p3/2", "atom": "Si4", "which_is": "surface Si bonded to 3 Co and 3 Si, and to N of the species", "atoms_like_it_with_itself": 1, "bond_lengths_ang": {"Co": [2.27, 2.29, 2.29], "Si": [2.58, 2.58, 2.59], "species N": [1.92]}, "height_over_the_clean_face's_outermost_heavy_atom_ang": -0.1, "binding_energy_eV": {"r²SCAN": 99.5, "RPBE": 99.58, "PBEsol": 99.67}, "shifts": [{"from": "the substrate's own line", "eV": {"r²SCAN": 0.11, "RPBE": 0.09, "PBEsol": 0.09}, "initial-state_part_in_r²SCAN_eV": 0.14, "final-state_part_in_r²SCAN_eV": -0.03}], "in_r²SCAN": {"bader_charge_without_and_with_the_hole_e": [0.89, 0.07], "correction_for_the_hole's_images_already_included_eV": 0.0}}], "agreement_of_the_functionals": {"shifts_whose_sign_they_agree_on": 3, "shifts_whose_sign_they_disagree_on": 0, "other_shifts_within_0.1_eV_of_zero_in_one_or_more": 1, "their_mean_span": "0.19 eV, or 40% of the shifts' mean size"}, "clean_face's_top_atoms'_binding_energies_in_r²SCAN_eV": ["Si bonded to 3 Co and 3 Si, 0.0 Å deep: 98.54", "Si bonded to 4 Co and 3 Si, 1.4 Å deep: 99.23", "Si bonded to 4 Co, 2.9 Å deep: 99.33"], "structure": {"about": "In Å, with z along the outward normal. The atoms with lines are numbered, and the rest of the species and the slab's nearest atoms follow.", "cell_ang": [[11.259, 0.0, 0.0], [-5.629, 9.75, 0.0], [0.0, 0.0, 24.0]], "atoms": ["N1 0.00 0.00 0.00", "C2 0.01 -1.12 0.74", "C3 0.04 -1.07 2.12", "Si4 -0.02 -0.06 -1.92", "C 0.05 0.16 2.76", "C 0.01 1.20 0.61", "C 0.04 1.31 1.98", "H 0.08 0.22 3.84", "H 0.05 -2.00 2.68", "H 0.00 -2.05 0.18", "H 0.00 2.07 -0.04", "H 0.05 2.30 2.43", "Co -0.01 -2.22 -2.62", "Co -1.90 1.04 -2.61", "Co 1.87 1.04 -2.61", "Si 1.88 -1.14 -3.30", "Si -1.91 -1.14 -3.30", "Si -0.01 2.13 -3.30", "Si 1.88 3.21 -1.91", "Si -1.91 3.21 -1.91", "Si 1.85 -3.30 -1.91", "Si -1.88 -3.30 -1.91", "Co -0.01 4.29 -2.50"]}, "run_times": ["the ground state of a slab in VASP, in PBEsol and then RPBE and then r²SCAN (92 atoms): 1,310 s on 16 vCPUs (AMD EPYC).", "a core hole of a slab in VASP, in PBEsol and then RPBE and then r²SCAN, 4 runs (92 atoms): 1,367 to 2,723 s each on 16 vCPUs (AMD EPYC)."]}